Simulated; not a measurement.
{"fragment": "CC(CF3)O", "formula": "C3OF3", "face": "Ir(100)", "about": "Part of a network of reactions for the thermal atomic layer deposition of Ir on itself. The slab was cut from the crystal at rev-vdW-DF2's lattice (a = 3.859 Å), and is 7.7 Å thick, with its lowest 60% of atoms held. In rev-vdW-DF2 its surface energy is 22% above that of the lowest face that was tried, (111). In rev-vdW-DF2's tests of this slab with Cl, CO and an adatom, a finer k-mesh than the energies' moved an energy of adsorption by up to 0.009 eV (0.5%), a wider cell (where the site was the same) by 0.02 eV (0.9%), and more held layers by 0.06 eV (3.3%), where the percentages are of those energies' mean size. This face is as it was cut. A real clean Ir(100) takes on a denser, nearly hexagonal top layer, which many adsorbates undo, and which wasn't calculated.", "method": "Plane-wave PAW DFT. rev-vdW-DF2 made the structures and vibrations, from starts that learned potentials proposed, and r²SCAN+rVV10, optB88-vdW and RPBE are single points on those structures. optB88-vdW is close kin to rev-vdW-DF2, so their agreement shows little, and RPBE has no dispersion, so it binds large fragments too weakly. A star marks what is adsorbed. Each fragment is alone in its cell on a clean face, where a film that grows is crowded and rough. Energies are electronic, with no zero-point energy unless they say so. The slab is Ir80, with its lowest 48 atoms held, in a cell of 1.19 nm² by 25 Å, with a dipole correction. Its k-mesh is 2×2 shifted for structures and 3×3 shifted for energies, which are extrapolated from a Gaussian smearing of 0.2 eV. Each energy had a search for lower electronic states. rev-vdW-DF2's also tested for a magnet, and the other methods have spin only where it found one. Free molecules and solids were relaxed in rev-vdW-DF2 too, in cells and meshes of their own, and each method has one cutoff for them and the slab. Atoms count as bonded within 1.22 times the sum of their covalent radii plus 0.1 Å, and hollows of different stacking aren't told apart. Wavenumbers are with the slab held still, so by the reduced mass the stretch of a bond to one of its atoms is too low, by up to about half where that atom is much the lighter.", "search": "The learned potential PET-MAD relaxed 112 starts, which were made by docking it at random sites. It then tried 96 changes to the lowest. Another learned potential relaxed 144 more starts. DFT relaxed 5 of the proposed structures.", "known_errors": ["Against 9 binding energies of H, O and small molecules on Ru, Rh and Ir, derived from measurements, the mean absolute error was 0.33 eV (29% of the mean size) in rev-vdW-DF2, 0.49 (43%) in r²SCAN+rVV10, 0.33 (29%) in optB88-vdW and 0.29 (25%) in RPBE. In rev-vdW-DF2, all of them were too strong. RPBE's error is mostly that of NH₃ and two alkanes, which it binds too weakly or not at all. In rev-vdW-DF2, 7 differences between them of over 0.2 eV (0.61 on average) were 25% off, and 100% had the right sign. So rev-vdW-DF2 missed our pass mark (0.2 eV and 25%, with differences under 50% off and 85% right in sign). Trends between faces are barely tested. No measured case had a halogen, a precursor or a large ligand, or was on Mo or a compound.", "A random 75 early fragments were searched again, about three times as hard and from another seed. In rev-vdW-DF2 that found a state over 0.1 eV lower (3% of a mean formation energy) in 6 of them, by at most 0.8 eV. The larger ones among them had had about 50 to 65 starts on PET-MAD, where later ones have 112."], "first_starts_that_became_something_else_on_PET-MAD": {"cyclo[C(CF3)CO]*": 3, "CC(CF2)O* + F*": 2, "CC(CF)O* + 2 F*": 2, "CF3CCO*": 2, "others": 1}, "formation_energy_eV": {"reaction": "3 CH4(g) + H2O(g) + 3 HF(g) → CC(CF3)O* + 8.5 H2(g)", "rev-vdW-DF2": 4.93, "r²SCAN+rVV10": 5.17, "optB88-vdW": 4.86, "RPBE": 6.63, "range": "1.77 eV, 33% of their mean size (0.31 eV without RPBE)", "signs": "agree"}, "in_rev-vdW-DF2": {"bonded": "C to 3 Ir; C to 1 Ir; O to 1 Ir", "bonds_to_the_slab_Å": {"C1–Ir(s)": [1.94, 2.03, 2.4], "C2–Ir(s)": [2.26], "O3–Ir(s)": [2.04]}, "own_bonds_Å": {"C1–C2": 1.46, "C2–O3": 1.34, "C2–C4": 1.53, "C4–F5": 1.35, "C4–F6": 1.35, "C4–F7": 1.35}, "bader_charge_e": -0.79, "bader_charges_e": {"C1": -0.35, "C2": 0.58, "O3": -0.94, "C4": 1.79, "F5": -0.64, "F6": -0.62, "F7": -0.61}, "work_function_eV": {"clean": 5.81, "with_it": 6.12}, "d_band_centre_of_the_bonded_atoms_when_clean_eV": -2.02, "largest_move_of_a_slab_atom_Å": 0.19, "wavenumbers_cm-1": "41 54 68 140 173 180 269 306 407 468 495 506 592 624 695 826 1077 1099 1112 1175 1248", "poses_and_their_eV_above_it_on_the_structures_mesh": [["C to 3 Ir; C to 1 Ir; O to 1 Ir", 0.0], ["C to 4 Ir", 0.05], ["C to 4 Ir; O to 1 Ir", 0.12], ["C to 2 Ir; C to 1 Ir; O to 1 Ir", 0.23]], "structure_Å": "C1 0.00 0.00 1.19; C2 0.07 1.22 1.98; O3 -1.05 1.94 2.05; C4 0.94 1.32 3.23; F5 2.09 0.61 3.11; F6 1.26 2.60 3.50; F7 0.26 0.83 4.30; Ir(s) -1.49 -0.87 0.11; Ir(s) 1.24 -0.99 0.07; Ir(s) 1.16 1.78 0.08; Ir(s) -1.67 1.89 0.10"}, "run_times": ["a search for a fragment's poses with the learned potential PET-MAD (87 atoms): 595 s on 16 vCPUs (AMD EPYC).", "relaxations with a learned potential, and not DFT (87 atoms): 26 s on one shared H100.", "rev-vdW-DF2 relaxation of a slab, 6 runs (80 to 87 atoms): 58 to 461 s each on 16 vCPUs (AMD EPYC, Intel Xeon).", "rev-vdW-DF2 single point on a slab, with a search for lower electronic states, 4 runs (80 to 87 atoms): 29 to 857 s each on 16 vCPUs (AMD EPYC, Intel Xeon).", "r²SCAN+rVV10 single point on a slab, with a search for lower electronic states, 2 runs (80 to 87 atoms): 193 to 212 s each on 16 vCPUs (AMD EPYC).", "optB88-vdW single point on a slab, with a search for lower electronic states, 2 runs (80 to 87 atoms): 49 to 84 s each on 16 vCPUs (AMD EPYC).", "RPBE single point on a slab, with a search for lower electronic states, 2 runs (80 to 87 atoms): 56 to 121 s each on 16 vCPUs (AMD EPYC, Intel Xeon).", "rev-vdW-DF2 force constants of an adsorbate by finite differences in the DFT code, 2 runs (87 atoms): 420 to 982 s each on 16 vCPUs (AMD EPYC)."]}